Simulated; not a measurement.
{"formula": "Be", "space_group": "P6_3/mmc", "property": "relaxed structure and ground state", "method": {"name": "PBE", "program": "dft", "in_general": "The crystal is relaxed with density functional theory in a plane-wave PAW code, using PBE, a GGA functional, with spin. DFT starts from a learned potential's guess (PET-MAD or PET-OMat) where that lies near the starting structure, and from the starting structure too where the guess goes far. A few collinear magnetic orders are tried wherever a moment survives, and the relaxation keeps the starting symmetry unless such an order lowers it. All this is at 0 K, for perfectly ordered crystals, without zero-point energy, spin–orbit coupling, a Hubbard U or long-range dispersion forces."}, "structure": {"cell": {"a": 2.262, "c": 3.569}, "sites": [["Be", "2c", "1/3", "2/3", 0.25]], "relaxed_in": "PBE", "starting_structure": "a measured one from the Crystallography Open Database", "before_relaxation": {"space_group": "P6_3/mmc", "cell": {"a": 2.285, "c": 3.584}, "sites": [["Be", "2c", "1/3", "2/3", 0.25]]}}, "values": {"volume_Å3_per_atom": 7.9, "density_g_per_cm3": 1.89, "formation_energy_eV_per_atom": 0.0, "band_gap_eV": 0.0, "magnetic_order": "none"}, "measured": ["Measured at an unlisted temperature: a = 2.285 Å and c = 3.584 Å (Acta Crystallographica, Section B 40, 169, 1984; COD 9017314). The relaxed volume is 2.4% smaller."], "notes_on_the_results": {"notes": ["Relaxed Be: space group P6_3/mmc, 2 atoms in the primitive cell, 7.90 Å³ per atom, 1.89 g/cm³", "Neighbours: Be has 12 Be (6 at 2.21 and 6 at 2.26 Å) [anticuboctahedron].", "Formation energy: 0.000 eV per atom, from hcp Be (space group P6_3/mmc).", "Magnetism: no moments survive from a start with parallel spins.", "Band gap (PBE): none, so it is a metal. The density of states at the Fermi level, averaged over about 0.1 eV, is 0.06 per eV per atom."]}, "run_times": {"this_calculation": ["PBE single point (2 atoms, 700 k-points, spin-polarised): 1 s on 4 vCPUs (AMD EPYC).", "PBE relaxation, 2 runs (2 atoms): 6 s (6,776 k-points, 5 steps) and 7 s (15,979 k-points, 4 steps) on 4 vCPUs (AMD EPYC).", "PBE single point with band energies (2 atoms, 3,179 k-points, bands at 870 k-points): 2 s on 4 vCPUs (AMD EPYC).", "Together these used 64 vCPU-seconds."]}}